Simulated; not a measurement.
{"formula": "NiRhF6", "space_group": "R-3", "property": "relaxed structure and formation energy", "method": {"name": "r²SCAN+U (U = 2.4 eV on Ni)", "program": "dft", "known_error": "On oxides and halides with a U in our tests, it missed measured formation enthalpies by 0.03 eV per atom and volumes by 1% on average. Its competing phases and elements may have used any of our builds. Put on one zero, their energies agreed within 0.13 meV per atom in nine of ten, but about one magnetic run in fifty ended in another state."}, "notes": ["The hull is built from a list of measured and predicted phases of these elements, in the same method. Most of those were relaxed by a learned potential and then loosely by DFT, which in a few left the potential's cell as it was.", "The energies of the metals with a U, and of O₂, F₂ and Cl₂, each have a shift that is fitted to measured formation enthalpies.", "In our tests on fluorides of Cr and Co, the method favoured the metal's higher valence by about 0.2 eV per metal atom, which bears on the energy above the hull.", "The formation energy is relative to Ni's fitted energy, fcc Rh and F₂'s fitted energy.", "Our list of phases has no other structure of this formula, so none was compared.", "The calculation leaves out spin–orbit coupling, which is strong on Rh, and can change or remove the moments, and with them the order and any gap.", "r²SCAN+U can choose the wrong magnetic order, or give one to a crystal that really has none."], "caution": "Some of these results are doubtful; see the notes after them.", "values": {"formation_energy_eV_per_atom": -1.951, "energy_above_hull_meV_per_atom": 0, "band_gap_eV": 0.46, "gap_is_direct": false, "least_direct_gap_eV": 0.47, "density_g_per_cm3": 4.81, "volume_Å3_per_atom": 11.89, "magnetic_order": "ferromagnetic", "kind_of_order_is_decided_in_this_method": true, "net_moment_μB_per_formula_unit": 3.0, "dimensions_of_bonding": 3, "is_polar": false, "nearest_neighbours_Å": {"Rh–F": 1.92, "Ni–F": 1.99}, "neighbours": {"Ni": "6 F at 1.99 Å [NiF₆ octahedron]", "Rh": "6 F at 1.92 Å [RhF₆ octahedron]", "F": "1 Rh at 1.92 Å and 1 Ni at 1.99 Å (Rh–F–Ni 137°)"}, "shortest_distances_of_other_pairs_Å": {"Ni–Rh": 3.63}, "lowest_mixture_of_other_formulas": [{"formula": "NiRh2F12", "space_group": "P-1", "share_of_atoms": 0.469, "formation_energy_eV_per_atom": -1.714, "structure_is_by_analogy": true}, {"formula": "NiF2", "space_group": "P4_2/mnm", "share_of_atoms": 0.281, "formation_energy_eV_per_atom": -2.309, "structure_is_from": "the Materials Project"}, {"formula": "RhF3", "space_group": "R-3c", "share_of_atoms": 0.25, "formation_energy_eV_per_atom": -1.827, "structure_is_from": "the Materials Project"}], "energy_above_that_mixture_meV_per_atom": -41}, "structure": {"cell": {"a": 4.933, "c": 13.535}, "sites": [["Ni", "3a", 0, 0, 0], ["Rh", "3b", 0, 0, 0.5], ["F", "18f", 0.01, 0.3584, 0.2495]], "relaxed_in": "r²SCAN+U (U = 2.4 eV on Ni)", "before_relaxation": {"source": "a calculated one from the Open Quantum Materials Database", "space_group": "P-1", "cell": {"a": 4.713, "b": 4.768, "c": 4.904, "alpha": 61.88, "beta": 62.04, "gamma": 60.69}, "sites": [["Ni", "1a", 0, 0, 0], ["Rh", "1h", 0.5, 0.5, 0.5], ["F", "2i", 0.0665, 0.4247, 0.7544], ["F", "2i", 0.2472, 0.9332, 0.2493], ["F", "2i", 0.4275, 0.7542, 0.755]]}}, "notes_on_the_results": {"notes": ["DFT reaches this structure both by itself and after a learned potential has taken the relaxation's first steps. No distortion of lower symmetry was looked for, except any that an order of spins or orbitals brings, so the crystal may be unstable against one.", "The crystal's relaxation began in space group P-1 with 8 atoms in the primitive cell, and ended within 0.03 Å of the higher symmetry of space group R-3.", "Through its 6 F, Ni shares corners with 6 Rh. Through its 6 F, Rh shares corners with 6 Ni.", "The relaxed crystal is itself among the listed phases, one from the Materials Project, and the Materials Project or the COD lists a sample in that entry's space group, which needn't be the relaxed crystal's.", "Occupations of the d shells' natural orbitals, out of 1 for each spin, with U = 2.4 eV on Ni: Ni, majority 1.00 × 3, 0.99 × 2 and minority 0.99 × 3, 0.10 × 2.", "The electrons with a U may settle in several states, and this is the lowest that a search found in this cell.", "The band gap is indirect, from a point near k = (0.31, −0.02, 0.96) to the zone-boundary point k = (0.5, 0, 0.5). Both edges of the gap belong to the minority spin. The least direct gap within one spin lies at the zone-boundary point k = (0.5, 0, 0.5). Here k is in the reciprocal axes of the conventional cell.", "The crystal has moments on Rh, which has no U, and in our tests on such compounds the gap in r²SCAN+U was typically a third of HSE06's."]}, "run_times": {"relaxation_and_ground_state": ["The learned potential PET-OMat, first guess at the structure, which DFT may not use (8 atoms): 14 s on 4 vCPUs (AMD EPYC).", "r²SCAN+U single point, 18 runs: from 5 s (8 atoms, 5×5×5 k-mesh, light settings) to 20 s (8 atoms, 5×5×5 k-mesh, spin-polarised) on 4 vCPUs (AMD EPYC), summing to 3.7 min.", "r²SCAN+U single point, 9 runs (spin-polarised): from 8 s (16 atoms, 64 k-points, light settings) to 18 s (8 atoms, 480 k-points) on 16 vCPUs (AMD EPYC), summing to 1.7 min.", "r²SCAN+U search for the lowest filling of the orbitals, 3 runs (8 atoms, 3×3×3 k-mesh, spin-polarised, light settings): 8 to 20 s each on 4 vCPUs (AMD EPYC), summing to 47 s.", "r²SCAN+U relaxation, 6 runs (spin-polarised): from 16 s (8 atoms, 5×5×5 k-mesh, 6 steps) to 2.2 min (32 atoms, 128 k-points, 2 steps) on 16 vCPUs, summing to 5.5 min.", "r²SCAN+U single point (32 atoms, 49 k-points, spin-polarised, light settings): 59 s on 16 vCPUs (AMD EPYC).", "r²SCAN+U single point with band energies, 2 runs (8 atoms, 8×8×8 k-mesh, spin-polarised): 8 s (bands at 38 k-points) and 14 s (bands at 247 k-points) on 16 vCPUs (AMD EPYC).", "Together these used 2.6 vCPU-hours."]}}